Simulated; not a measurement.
{"formula": "Nb3Ru2Ir", "space_group": "Cmmm", "property": "plasma frequency and Fermi velocity", "method": {"name": "r²SCAN", "program": "The DFT code and BoltzTraP2 26.3.1", "known_error": "In our tests on 28 metals, its plasma frequencies missed the measured ones by 13% in the median and were mostly too high, most of all in the magnets Fe and FeSn, at 1.7 and 2.6 times the measured."}, "notes": ["The sums over the Fermi surface are at 300 K, without spin–orbit coupling. The plasma frequency is Drude's, unscreened. All electrons are taken to have one mean free path λ, which isn't calculated. Correlations that make electrons heavier are left out."], "caution": "Some of these results are doubtful; see the notes after them.", "structure": {"cell": {"a": 4.195, "b": 12.605, "c": 7.193}, "sites": [["Nb", "4k", 0, 0, 0.2468], ["Nb", "8n", 0, 0.3339, 0.2428], ["Ru", "2b", 0.5, 0, 0], ["Ru", "2c", 0.5, 0, 0.5], ["Ru", "4i", 0, 0.1664, 0], ["Ir", "4j", 0, 0.1688, 0.5]], "relaxed_in": "r²SCAN", "starting_structure": "a calculated one from the Alexandria database"}, "values": {"plasma_frequency_eV": 5.96, "rms_fermi_velocity_1e5_m_per_s": 4.36, "resistivity_times_mean_free_path_1e-16_ohm_m2": 6.83, "lowest_plasma_frequency_eV": 5.67, "highest_plasma_frequency_eV": 6.25, "resistivity_times_mean_free_path_along_best_axis_1e-16_ohm_m2": 6.15, "resistivity_times_mean_free_path_along_worst_axis_1e-16_ohm_m2": 7.47}, "ground_state": {"method": "r²SCAN", "program": "dft", "energy_above_hull_meV_per_atom": 107, "magnetic_order": "none"}, "notes_on_the_results": {"notes": ["The plasma frequency is 6.25 eV along a, 5.97 along b and 5.67 along c, with a root mean square of 5.96. On their own k-mesh, these sums have 1.13 states per eV and atom at the Fermi level.", "The resistivity times λ is 6.15 × 10⁻¹⁶ Ω m² along a, 7.00 along b and 7.47 along c, with a harmonic mean of 6.83.", "These figures aren't quite converged: between the two densest k-meshes that were used, the lowest, the middle and the highest plasma frequency differ by 0.19, 0.18 and 0.17 eV, and their root mean square by 3%.", "A check of the slopes at some points suggests that the interpolation makes the plasma frequency about 4% too low."]}, "run_times": {"this_property": ["r²SCAN single point with band energies, 24 runs (12 atoms, 240 k-points): from 17 s (bands at 320 k-points) to 88 s (bands at 915 k-points) on 16 vCPUs (Intel Xeon), summing to 20 min.", "BoltzTraP2, band interpolation and Boltzmann transport, 4 runs (12 atoms, 14 bands): from 5 s (83 irreducible k-points) to 14 s (1,254 irreducible k-points) on 4 vCPUs (AMD EPYC), summing to 36 s.", "BoltzTraP2, band interpolation and Boltzmann transport, 2 runs (12 atoms, 14 bands): 42 s (3,312 irreducible k-points) and 5.2 min (9,152 irreducible k-points) on 32 vCPUs.", "Together these used 8.4 vCPU-hours."]}}